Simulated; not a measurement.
{"formula": "Tl3AsS3", "space_group": "R3m", "property": "infrared spectrum", "method": {"name": "r²SCAN+rVV10, from the harmonic vibrations at Γ and the Born charges, with the response to a field in r²SCAN", "program": "dft", "known_error": "In our tests of r²SCAN on 200 measured infrared and Raman lines of 41 crystals, half of the frequencies were within 1.6% and nine in ten within 7%, soft ones worst, but no intensity was compared with a measurement."}, "notes": ["By symmetry, the optical modes are 4A1 + 6E, seen in both Raman and infrared spectra; and 2A2, seen in neither.", "Only a few kinds of bond are examined in naming a mode's motion, so it may also stretch others.", "The lines are at their harmonic, transverse frequencies. Stability away from Γ wasn't calculated. Intensities are areas, averaged over directions and for a mole of the formula as it's written. A relative one has the largest as 100, and is null where symmetry forbids the line. Brackets give the direction of the field that is absorbed. Only the main shares of the kinetic energy are given.", "The values leave out spin–orbit coupling.", "The remaining notes are on the crystal's structure and ground state.", "Without spin–orbit coupling, a narrow gap in r²SCAN+rVV10 of a compound of Sb, Te, Hg or Tl can be too wide as well as too narrow."], "caution": "Some of these results are doubtful; see the notes after them.", "structure": {"cell": {"a": 9.561, "c": 7.005}, "sites": [["Tl", "9b", 0.1289, 0.8711, 0], ["As", "3a", 0, 0, 0.575], ["S", "9b", 0.1227, 0.8773, 0.4344]], "relaxed_in": "r²SCAN+rVV10", "starting_structure": "a measured one from the Crystallography Open Database"}, "values": {"infrared_active_lines": 10, "strongest_line_cm-1": 321, "its_intensity_km_per_mol": 801, "total_intensity_km_per_mol": 2457, "highest_polar_longitudinal_frequency_cm-1": 360, "lines": [{"frequency_cm-1": 29, "symmetry": "E (⊥ c)", "relative_intensity": 0, "raman_active": true, "kinetic_energy": "Tl 85%"}, {"frequency_cm-1": 41, "symmetry": "A2", "relative_intensity": null, "raman_active": false, "kinetic_energy": "Tl 95%"}, {"frequency_cm-1": 45, "symmetry": "E (⊥ c)", "relative_intensity": 4, "raman_active": true, "kinetic_energy": "Tl 88%"}, {"frequency_cm-1": 52, "symmetry": "A1 (∥ c)", "relative_intensity": 3, "raman_active": true, "kinetic_energy": "Tl 86%"}, {"frequency_cm-1": 74, "symmetry": "E (⊥ c)", "relative_intensity": 40, "raman_active": true, "kinetic_energy": "As 40%, S 31%, Tl 30%", "motion": "shifts AsS₃ groups"}, {"frequency_cm-1": 92, "symmetry": "A1 (∥ c)", "relative_intensity": 28, "raman_active": true, "kinetic_energy": "As 36%, Tl 35%, S 29%", "motion": "shifts AsS₃ groups"}, {"frequency_cm-1": 110, "symmetry": "E (⊥ c)", "relative_intensity": 3, "raman_active": true, "kinetic_energy": "S 79%, Tl 18%", "motion": "turns AsS₃ groups"}, {"frequency_cm-1": 121, "symmetry": "A2", "relative_intensity": null, "raman_active": false, "kinetic_energy": "S 95%", "motion": "turns AsS₃ groups"}, {"frequency_cm-1": 196, "symmetry": "E (⊥ c)", "relative_intensity": 99, "raman_active": true, "kinetic_energy": "S 88%", "motion": "bends AsS₃ groups"}, {"frequency_cm-1": 214, "symmetry": "A1 (∥ c)", "relative_intensity": 19, "raman_active": true, "kinetic_energy": "S 73%, As 26%", "motion": "bends AsS₃ groups"}, {"frequency_cm-1": 321, "symmetry": "E (⊥ c)", "relative_intensity": 100, "raman_active": true, "kinetic_energy": "S 69%, As 31%", "motion": "stretches As–S antisymmetrically"}, {"frequency_cm-1": 355, "symmetry": "A1 (∥ c)", "relative_intensity": 10, "raman_active": true, "kinetic_energy": "S 79%, As 21%", "motion": "stretches As–S symmetrically"}]}, "ground_state": {"method": "r²SCAN+rVV10", "program": "dft", "energy_above_hull_meV_per_atom": 0, "magnetic_order": "none"}, "notes_on_the_results": {"notes": ["The second strongest line, at 196 cm⁻¹, is 99% as strong as the strongest, so a small error could make them change places.", "The Born charges, as means over directions and each element's atoms, are 2.07 for Tl, 1.77 for As and −2.66 for S. A line's dipole needn't follow from the mean Born charges, since their principal values run from 1.53 to 2.63 for Tl, from 0.03 to 2.64 for As and from −3.15 to −1.78 for S."]}, "run_times": {"this_property": ["r²SCAN+rVV10 finite-difference Γ-point phonons with their ground state (7 atoms, 180 k-points): 48 s on 16 vCPUs (AMD EPYC).", "r²SCAN DFPT permittivity and Born charges with their ground state (7 atoms, 180 k-points, further k-points of its own for the field's response): 19 s on 16 vCPUs (AMD EPYC).", "Together these used 18 vCPU-minutes."]}}